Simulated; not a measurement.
{"material": "ZrO2 with Ce on 6.25% of the cation sites, as a (001) film at +2% biaxial strain", "series": ["Fluorite oxides with 2 Ce on cation sites, in a cell of 32 formula units, as a (001) film at +2% strain: the host changes", "ZrO2 with 2 X on cation sites, in a cell of 32 formula units, as a (001) film at +2% strain: the element X changes", "ZrO2 with 2 Ce on cation sites, in a cell of 32 formula units, as a (001) film: the strain changes", "ZrO2 with n Ce on cation sites, in a cell of 32 formula units, as a (001) film at +2% strain: the number n changes"], "method": "Plane-wave PAW DFT in our DFT code, with static nuclei, in a neutral periodic cell of 32 formula units, Zr30Ce2O64. Structures were searched with the learned potential PET-MAD, which also proposed the steps, and relaxed on r²SCAN+rVV10's forces at the k-point (¼, ¼, ¼). Values in r²SCAN, PBEsol and LDA are each relaxed again in that functional, on its own lattice, and HSE06's are single points on the r²SCAN+rVV10 structures. Energies, gaps and charges are taken on four k-points that include Γ, after a search for lower electronic states, which also tries spin in the main method, and in the others if the gap is narrow. A gap is between the last filled and the first empty level there, a defect's included. The smooth cutoff is centred at 570 eV, or 510 eV in HSE06. The film is a bulk cell with no surfaces, whose plane is held at this strain from the same composition's stress-free polar phase (positive is tensile). It can stretch and shear out of that plane. The polar phase's long axis is a, its polar and spacer layers alternate along b, and its polar axis is c. Space groups are those of the pure oxides. Each phase was tested for a plateau by relaxing its atoms further, towards 0.001 eV/Å, and then its cell if they moved, and any fall of over 0.5 meV per formula unit was kept. The cations are in one fixed quasi-random arrangement. Coordinations are Hoppe's effective ones, with their weighted bond lengths. The search for the tetragonal phase leans against forms in which Hf and Zr lose their eighth bond, and of two searches for a sevenfold phase, one that keeps it whole is preferred to one that half collapses. Each rival phase is clamped to the same plane, in the lowest of the orientations that fit it best. The polar phase has the film's named orientation, and is listed again in its own lowest one, which is the fair match for its rivals. Lattices are in the first one's axes. The orientations that are tried follow the pure phase's shape and symmetry, so with dopants or vacancies an untried one can lie lower. The other methods keep the main one's orientations, which needn't be their lowest, as the functionals differ in how far they favour a denser one. A phase that wasn't found may last in an orientation that fits less well. Two cells' levels are lined up by the mean electrostatic potential at their O atoms. There is no vibrational, surface or interface energy.", "known_errors": ["The checks against measurements give mean differences, for r²SCAN+rVV10 unless another method is named. Our marks were set beforehand. A value's is in brackets, and changes between compositions or stresses have to be within 50% of their size, with 80% going the right way.", "The polar phase's lattice constants, against measured ones of HfO2 with Ce, Y or Zr and of ZrO2: 0.6% off on 16 values (mark 1%). This met our marks.", "The HSE06 gap, against a film of Hf0.5Zr0.5O2: 6% too high on 1 value (mark 10%). This met our marks.", "The tetragonal phase's energy over the monoclinic's at 0 K, against the heats of that change in hot HfO2 and ZrO2: 28% too high on 2 values (mark 30%); the change is 98% off. This missed our marks.", "Whether the dopants with which one lab found a high remanent polarisation (Y, La, Sr, Ba, Nd, Sm and Er) favour polar over monoclinic HfO2, at 6.25%, more than those with a low one (Al, Ga, In, Mg, Co and Ni): 42 of 42 pairs go the right way. This met our marks. The order within either group wasn't tested.", "Which way HfO2's phases move with more Y, Sr, Ba, Mg or Ce, against experiment: 5 of 6 go the right way. This met our marks. The wrong one is Mg's.", "Other dopants weren't checked, nor the effects of vacancies or strain.", "VASP's r²SCAN+rVV10 differs by 6% on 23 energies (of 36 meV per formula unit on average).", "In undoped crystals, on 33 energies (of 47 meV per formula unit on average), the differences from the RPA are 6% for r²SCAN+rVV10, 33% for r²SCAN, 13% for PBEsol, 35% for LDA and 50% for HSE06.", "A doped cell's stress-free phases are searched twice, the second time harder. So a lower form may remain.", "Another quasi-random arrangement of the dopants changed 84 energies between phases by 24% on average, and 28 meV per formula unit at most."], "doubts": ["Some of these results are doubtful; see the notes after them."], "energy_over_the_polar_phase_meV_per_formula_unit": {"monoclinic (P2₁/c)": {"r²SCAN+rVV10": -51.5, "r²SCAN": -68.2, "PBEsol": -70.5, "LDA": -57.8, "HSE06": -88.7, "methods_agree_on_the_sign": "yes"}, "antipolar orthorhombic (Pbca)": {"r²SCAN+rVV10": -14.3, "r²SCAN": -7.3, "PBEsol": -12.0, "LDA": -16.0, "HSE06": -3.7, "methods_agree_on_the_sign": "yes"}, "tetragonal (P4₂/nmc)": {"r²SCAN+rVV10": -7.5, "r²SCAN": -22.5, "PBEsol": -27.0, "LDA": -12.3, "HSE06": -39.2, "methods_agree_on_the_sign": "yes"}, "best-oriented polar": {"r²SCAN+rVV10": -11.2, "r²SCAN": -11.3, "PBEsol": -10.2, "LDA": -9.6, "HSE06": -12.4, "methods_agree_on_the_sign": "yes"}}, "lowest_of_these": {"r²SCAN+rVV10": "monoclinic", "r²SCAN": "monoclinic", "PBEsol": "monoclinic", "LDA": "monoclinic", "HSE06": "monoclinic"}, "changes": {"from": "ZrO2 with Ce on 6.25% of the cation sites, as a (001) film at 0% biaxial strain", "the monoclinic (P2₁/c) phase's energy over that of the polar phase in the film's named orientation, in meV per formula unit": {"r²SCAN+rVV10": -35.2, "r²SCAN": -38.4, "PBEsol": -36.7, "LDA": -37.0, "HSE06": -47.8, "methods_agree_on_the_sign": "yes"}, "the antipolar orthorhombic (Pbca) phase's energy over that of the polar phase in the film's named orientation, in meV per formula unit": {"r²SCAN+rVV10": -5.5, "r²SCAN": -2.8, "PBEsol": -5.6, "LDA": -7.4, "HSE06": -1.6, "methods_agree_on_the_sign": "too close to tell"}, "the tetragonal (P4₂/nmc) phase's energy over that of the polar phase in the film's named orientation, in meV per formula unit": {"r²SCAN+rVV10": -29.8, "r²SCAN": -47.8, "PBEsol": -48.6, "LDA": -21.7, "HSE06": -67.0, "methods_agree_on_the_sign": "yes"}, "the best-oriented polar phase's energy over that of the polar phase in the film's named orientation, in meV per formula unit": {"r²SCAN+rVV10": -11.2, "r²SCAN": -11.3, "PBEsol": -10.2, "LDA": -9.6, "HSE06": -12.4, "methods_agree_on_the_sign": "yes"}, "the polar phase's gap, in eV": {"r²SCAN+rVV10": -0.1, "r²SCAN": -0.09, "PBEsol": -0.08, "LDA": -0.09, "HSE06": -0.13, "methods_agree_on_the_sign": "yes"}, "the polar phase's last filled and first empty levels, in eV": {"HSE06": [-0.03, -0.16]}}, "phases": {"polar orthorhombic (Pca2₁)": {"search": "PET-MAD relaxed 17 starts, of which 17 kept this phase, and r²SCAN+rVV10 refined 1.", "r²SCAN+rVV10": {"a_b_c_A": [5.394, 5.189, 5.05], "angles_deg": [89.7, 90.0, 90.0], "volume_per_cation_site_A3": 35.34, "by_element": {"Ce": {"coordination": 6.7, "bond_A": 2.282, "bader_charge_e": 2.42}, "Zr": {"coordination": 6.6, "bond_A": 2.158, "bader_charge_e": 2.69}, "O": {"coordination": 3.3, "bond_A": 2.164, "bader_charge_e": -1.34}}, "mean_anion_shifts_from_fluorite_A": {"tetragonal_along_a": 0.378, "polar_along_c": 0.253, "antipolar_along_c": 0.256}, "mean_stress_in_the_plane_GPa": 7.7, "rms_shift_from_the_pure_phase_A": 0.09}, "r²SCAN": {"a_b_c_A": [5.411, 5.2, 5.069], "angles_deg": [89.7, 90.0, 90.0]}, "PBEsol": {"a_b_c_A": [5.379, 5.179, 5.036], "angles_deg": [89.7, 90.0, 90.0]}, "LDA": {"a_b_c_A": [5.334, 5.144, 4.99], "angles_deg": [89.7, 90.0, 90.0]}, "gap_eV": {"r²SCAN+rVV10": 2.27, "r²SCAN": 2.24, "PBEsol": 2.01, "LDA": 2.06, "HSE06": 3.85}}, "monoclinic (P2₁/c)": {"search": "PET-MAD relaxed 21 starts, of which 21 kept this phase, and r²SCAN+rVV10 refined 2.", "r²SCAN+rVV10": {"a_b_c_A": [5.394, 5.189, 5.181], "angles_deg": [90.0, 99.4, 90.0], "volume_per_cation_site_A3": 35.78, "by_element": {"Ce": {"coordination": 6.7, "bond_A": 2.25, "bader_charge_e": 2.41}, "Zr": {"coordination": 6.7, "bond_A": 2.143, "bader_charge_e": 2.68}, "O": {"coordination": 3.4, "bond_A": 2.15, "bader_charge_e": -1.33}}, "mean_stress_in_the_plane_GPa": 0.1}, "r²SCAN": {"a_b_c_A": [5.411, 5.2, 5.193], "angles_deg": [90.0, 99.4, 90.0]}, "PBEsol": {"a_b_c_A": [5.379, 5.179, 5.173], "angles_deg": [90.0, 99.7, 90.0]}, "LDA": {"a_b_c_A": [5.334, 5.144, 5.136], "angles_deg": [90.0, 99.8, 90.0]}, "gap_eV": {"r²SCAN+rVV10": 2.47, "r²SCAN": 2.45, "PBEsol": 2.2, "LDA": 2.25, "HSE06": 4.08}, "last_filled_and_first_empty_levels'_shifts_from_the_polar_phase_eV": {"HSE06": [0.02, 0.26]}}, "antipolar orthorhombic (Pbca)": {"search": "PET-MAD relaxed 18 starts, of which 18 kept this phase, and r²SCAN+rVV10 refined 1.", "r²SCAN+rVV10": {"a_b_c_A": [5.394, 5.189, 4.978], "volume_per_cation_site_A3": 34.84, "by_element": {"Ce": {"coordination": 6.8, "bond_A": 2.279, "bader_charge_e": 2.41}, "Zr": {"coordination": 6.8, "bond_A": 2.166, "bader_charge_e": 2.69}, "O": {"coordination": 3.4, "bond_A": 2.168, "bader_charge_e": -1.34}}, "mean_stress_in_the_plane_GPa": 7.2}, "r²SCAN": {"a_b_c_A": [5.411, 5.2, 4.991]}, "PBEsol": {"a_b_c_A": [5.379, 5.179, 4.967]}, "LDA": {"a_b_c_A": [5.334, 5.144, 4.931]}, "gap_eV": {"r²SCAN+rVV10": 2.45, "r²SCAN": 2.38, "PBEsol": 2.16, "LDA": 2.23, "HSE06": 4.02}, "last_filled_and_first_empty_levels'_shifts_from_the_polar_phase_eV": {"HSE06": [-0.11, 0.06]}}, "tetragonal (P4₂/nmc)": {"search": "PET-MAD relaxed 1 start, of which 0 kept this phase, and r²SCAN+rVV10 refined 1.", "r²SCAN+rVV10": {"a_b_c_A": [5.394, 5.189, 5.153], "angles_deg": [90.0, 81.7, 90.0], "volume_per_cation_site_A3": 35.69, "by_element": {"Ce": {"coordination": 6.6, "bond_A": 2.258, "bader_charge_e": 2.41}, "Zr": {"coordination": 6.4, "bond_A": 2.137, "bader_charge_e": 2.68}, "O": {"coordination": 3.3, "bond_A": 2.146, "bader_charge_e": -1.33}}, "mean_stress_in_the_plane_GPa": 1.0, "rms_shift_from_the_pure_phase_A": 0.38, "share_of_Hf_and_Zr_with_eight_bonds_of_those_that_vacancies_allow": 0.0}, "r²SCAN": {"a_b_c_A": [5.411, 5.2, 5.171], "angles_deg": [90.0, 81.5, 90.0]}, "PBEsol": {"a_b_c_A": [5.379, 5.179, 5.152], "angles_deg": [90.0, 81.1, 90.0]}, "LDA": {"a_b_c_A": [5.334, 5.144, 5.107], "angles_deg": [90.0, 81.3, 90.0]}, "gap_eV": {"r²SCAN+rVV10": 2.57, "r²SCAN": 2.57, "PBEsol": 2.31, "LDA": 2.33, "HSE06": 4.17}, "last_filled_and_first_empty_levels'_shifts_from_the_polar_phase_eV": {"HSE06": [-0.1, 0.22]}}, "best-oriented polar": {"search": "PET-MAD relaxed 18 starts, of which 18 kept this phase, and r²SCAN+rVV10 refined 2.", "r²SCAN+rVV10": {"a_b_c_A": [5.394, 5.189, 5.026], "angles_deg": [89.7, 90.0, 90.0], "volume_per_cation_site_A3": 35.17, "by_element": {"Ce": {"coordination": 6.7, "bond_A": 2.278, "bader_charge_e": 2.42}, "Zr": {"coordination": 6.6, "bond_A": 2.155, "bader_charge_e": 2.69}, "O": {"coordination": 3.3, "bond_A": 2.161, "bader_charge_e": -1.34}}, "mean_stress_in_the_plane_GPa": 6.0}, "r²SCAN": {"a_b_c_A": [5.411, 5.2, 5.041], "angles_deg": [89.7, 90.0, 90.0]}, "PBEsol": {"a_b_c_A": [5.379, 5.179, 5.012], "angles_deg": [89.7, 90.0, 90.0]}, "LDA": {"a_b_c_A": [5.334, 5.144, 4.973], "angles_deg": [89.7, 90.0, 90.0]}, "gap_eV": {"r²SCAN+rVV10": 2.31, "r²SCAN": 2.28, "PBEsol": 2.03, "LDA": 2.08, "HSE06": 3.91}, "last_filled_and_first_empty_levels'_shifts_from_the_polar_phase_eV": {"HSE06": [-0.01, 0.05]}}, "non-polar orthorhombic (Pbcn)": {"not_found": "It wasn't found without stress, so it wasn't tried as a film."}}, "r²SCAN+rVV10_structure_of_the_polar_phase": {"cell_A": [[10.789, 0.0, 0.0], [0.0, 10.379, 0.0], [-0.003, 0.049, 10.1]], "fractional_positions": {"Ce": "0.0099 0.0012 0.0046; 0.2407 0.5021 0.2532", "Zr": "0.0142 0.0078 0.5000; 0.9826 0.2450 0.2535; 0.9836 0.2443 0.7512; 0.0128 0.5084 0.9975; 0.0130 0.5072 0.5031; 0.9847 0.7395 0.2507; 0.9861 0.7402 0.7459; 0.2385 0.0076 0.2527; 0.2355 0.0081 0.7479; 0.2642 0.2392 0.9946; 0.2652 0.2407 0.5023; 0.2351 0.5071 0.7516; 0.2672 0.7422 0.0008; 0.2664 0.7471 0.5035; 0.5153 0.0065 0.9983; 0.5161 0.0090 0.4999; 0.4855 0.2409 0.2468; 0.4855 0.2436 0.7502; 0.5151 0.5068 0.9986; 0.5148 0.5097 0.4991; 0.4878 0.7466 0.2503; 0.4860 0.7433 0.7502; 0.7353 0.0091 0.2490; 0.7348 0.0071 0.7489; 0.7623 0.2460 0.0004; 0.7639 0.2438 0.5002; 0.7343 0.5083 0.2504; 0.7341 0.5071 0.7478; 0.7642 0.7395 0.9975; 0.7650 0.7449 0.4994", "O": "0.1422 0.1407 0.1270; 0.1096 0.1409 0.3750; 0.1393 0.1394 0.6233; 0.1165 0.1464 0.8706; 0.0628 0.4042 0.1731; 0.1733 0.4018 0.4375; 0.0651 0.4094 0.6815; 0.1827 0.4084 0.9297; 0.1327 0.6478 0.1210; 0.1089 0.6423 0.3789; 0.1406 0.6403 0.6249; 0.1101 0.6377 0.8718; 0.0752 0.9045 0.1908; 0.1854 0.9112 0.4334; 0.0680 0.9067 0.6777; 0.1865 0.9024 0.9215; 0.3907 0.1043 0.1239; 0.3625 0.1136 0.3747; 0.3902 0.1113 0.6238; 0.3620 0.1075 0.8729; 0.3219 0.3321 0.1686; 0.4243 0.3531 0.4169; 0.3171 0.3427 0.6764; 0.4313 0.3437 0.9232; 0.3958 0.6160 0.1223; 0.3674 0.6199 0.3802; 0.3902 0.6103 0.6272; 0.3606 0.6096 0.8755; 0.3202 0.8441 0.1760; 0.4325 0.8502 0.4240; 0.3206 0.8447 0.6763; 0.4345 0.8427 0.9254; 0.6371 0.1418 0.1245; 0.6107 0.1420 0.3750; 0.6401 0.1408 0.6249; 0.6087 0.1398 0.8744; 0.5667 0.4073 0.1738; 0.6789 0.4070 0.4257; 0.5671 0.4062 0.6734; 0.6793 0.4066 0.9231; 0.6411 0.6409 0.1251; 0.6120 0.6424 0.3749; 0.6395 0.6412 0.6244; 0.6110 0.6402 0.8745; 0.5725 0.9070 0.1743; 0.6822 0.9072 0.4234; 0.5690 0.9068 0.6746; 0.6839 0.9062 0.9242; 0.8818 0.1181 0.1304; 0.8595 0.1104 0.3773; 0.8904 0.1112 0.6254; 0.8545 0.1160 0.8723; 0.8151 0.3471 0.1758; 0.9283 0.3459 0.4256; 0.8176 0.3454 0.6739; 0.9306 0.3430 0.9267; 0.8872 0.6101 0.1239; 0.8600 0.6116 0.3740; 0.8880 0.6106 0.6235; 0.8594 0.6039 0.8733; 0.8258 0.8515 0.1672; 0.9318 0.8440 0.4260; 0.8185 0.8448 0.6736; 0.9294 0.8301 0.9196"}}, "notes_on_the_results": {"doubts": ["The cell that is listed as tetragonal is so only on average. It has distorted with the cell's own period, and only 0% of the Hf and Zr that could have eight bonds keep them. An undistorted tetragonal phase would lie higher."]}, "run_times": ["one phase's search with PET-MAD, and its r²SCAN+rVV10 relaxations in our DFT code, 10 runs (96 atoms): 181 to 484 s each on 4 vCPUs (AMD EPYC).", "tighter r²SCAN+rVV10 relaxations of the phases in our DFT code, 6 runs (96 atoms): 52 to 164 s each on 8 vCPUs (AMD EPYC, Intel Xeon).", "one phase's r²SCAN+rVV10 relaxations in our DFT code as a clamped film, with starts and steps from PET-MAD, 5 runs (96 atoms): 155 to 445 s each on 8 vCPUs (AMD EPYC, Intel Xeon).", "r²SCAN+rVV10 single points in our DFT code, with a search for lower electronic states and Bader charges (96 atoms): 3,957 s on 8 vCPUs (Intel Xeon).", "the phases, bands and saddle relaxed again in r²SCAN, in our DFT code, with steps from PET-MAD (96 atoms): 8,381 s on 8 vCPUs (AMD EPYC).", "tighter r²SCAN relaxations of the phases in our DFT code (96 atoms): 1,127 s on 8 vCPUs (Intel Xeon).", "r²SCAN single points in our DFT code, with a search for lower electronic states (96 atoms): 1,038 s on 8 vCPUs (AMD EPYC 9755).", "the phases, bands and saddle relaxed again in PBEsol, in our DFT code, with steps from PET-MAD (96 atoms): 7,131 s on 8 vCPUs (Intel Xeon).", "tighter PBEsol relaxations of the phases in our DFT code (96 atoms): 230 s on 8 vCPUs (Intel Xeon).", "PBEsol single points in our DFT code, with a search for lower electronic states (96 atoms): 376 s on 8 vCPUs (AMD EPYC).", "the phases, bands and saddle relaxed again in LDA, in our DFT code, with steps from PET-MAD (96 atoms): 9,760 s on 8 vCPUs (Intel Xeon).", "tighter LDA relaxations of the phases in our DFT code (96 atoms): 221 s on 8 vCPUs (Intel Xeon).", "LDA single points in our DFT code, with a search for lower electronic states (96 atoms): 469 s on 8 vCPUs (AMD EPYC 9755).", "HSE06 single points in our DFT code, with a search for lower electronic states (96 atoms): 91 s on one H100."]}